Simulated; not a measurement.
{"series": "SiH4* → SiH3* + H* on Ir(211)", "what_changes": "the layer that covers the face", "about": "These values are gathered from the members' own records, and the series may have further members that aren't given here. A pair of members is compared in the methods that have both. The methods disagree on it if two put it in opposite orders, each by more than any stated margin, and it's otherwise too close to tell if one is within that margin. Signs are counted likewise. A percentage is null where the mean size is within the margin. Agreement between methods doesn't show that they're right.", "quantities": [{"quantity": "the top above the free molecule, in eV", "methods_and_checks": ["Plane-wave PAW DFT. rev-vdW-DF2 made the structures and vibrations, from starts that learned potentials proposed, and r²SCAN+rVV10, optB88-vdW and RPBE are single points on those structures. optB88-vdW is close kin to rev-vdW-DF2, so their agreement shows little. RPBE has no dispersion, so it binds large fragments too weakly, to the slab and to each other. A star marks what is adsorbed. Energies are electronic, with no zero-point energy unless they say so. PET-MAD ran with D3 dispersion. A covered cell keeps its whole layer, and no barrier to getting through that is counted. Against 15 barriers of small molecules on Ru, Rh, Ir and NiAl, derived from measurements (three are those of functionals that match molecular beams, one of them RPBE), the mean absolute error was 0.41 eV (46% of the mean size) in rev-vdW-DF2, 0.50 (55%) in r²SCAN+rVV10, 0.35 (39%) in optB88-vdW and 0.16 (18%) in RPBE. On average rev-vdW-DF2 put the 7 from the gas 0.56 eV (77%) too low, the 5 splittings on the surface 0.29 eV (31%) too low and the 3 recombinations 0.28 eV (22%) too high. In rev-vdW-DF2, 29 differences between them of over 0.2 eV (0.87 on average) were 58% off, and 86% had the right sign. So rev-vdW-DF2 missed our pass mark (0.2 eV and 25%, with differences under 50% off and 85% right in sign). RPBE met it. Trends between faces are barely tested. No measured case had a halogen, a precursor or a large ligand, or was on Mo or a silicide. That check is of clean faces. Among spectators only two values were checked, water's binding among O on Ru and CO's barrier to burning among O on Rh (with 0.44 of a layer, against the measured 0.5), and the mean absolute error was 0.18 eV (20% of the mean size) in rev-vdW-DF2, 0.33 (37%) in r²SCAN+rVV10, 0.18 (21%) in optB88-vdW and 0.27 (30%) in RPBE. These are too few for a pass."], "members": [{"member": "acac*, 3 in the cell, or 1.6 a nm² (acac is acetylacetonate, C5H7O2)", "note": "The saddle's mode hardly changes the reacting Si–H distance, so it's mainly another motion, such as a turn, a slide or an approach to the slab. Its own record lists doubts.", "rev-vdW-DF2": 0.19, "r²SCAN+rVV10": 0.08, "optB88-vdW": 0.14, "RPBE": 1.23}, {"member": "hfac*, 3 in the cell, or 1.6 a nm² (hfac is hexafluoroacetylacetonate, C5HO2F6)", "note": "The saddle's mode hardly changes the reacting Si–H distance, so it's mainly another motion, such as a turn, a slide or an approach to the slab. Its own record lists doubts.", "rev-vdW-DF2": -0.07, "r²SCAN+rVV10": -0.19, "optB88-vdW": -0.07, "RPBE": 0.91}, {"member": "Si*, 4 in the cell, or 3.7 a nm²", "note": "In DFT a rough band between a minimum of the reactants and one of the products showed no saddle above both, so the top is the highest minimum on it.", "rev-vdW-DF2": -0.15, "r²SCAN+rVV10": -0.18, "optB88-vdW": -0.2, "RPBE": 0.09}, {"member": "F*, 16 in the cell, or 14.6 a nm²", "note": "Its own record lists doubts. ", "r²SCAN+rVV10": -0.84, "optB88-vdW": 0.15, "RPBE": 1.78}]}]}